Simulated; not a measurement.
{"formula": "Na3Pt9B5", "space_group": "Cmcm", "property": "optical response and colour of a metal", "method": {"name": "r²SCAN", "program": "dft", "known_error": "In our tests on 21 metals, its reflectance near 633 nm missed the measured one by 4 percentage points in the median, but by 19 to 28 in copper, TiN and AuAl₂, and in an earlier test by 38 in VN."}, "notes": ["The spectrum is that of independent particles, without local fields or spin–orbit coupling. The free electrons' damping isn't calculated, but taken as 0.1 eV. The transitions between bands are smeared by 0.1 eV, and their lifetimes, which would smooth peaks and dips, are left out.", "A reflectance is a flat surface's at normal incidence, and the colour is that of its mirror reflection in daylight. They and ε are means over polarisations. The film is free-standing and has that mean ε, and the sunlight is AM1.5G. The sphere is far smaller than the wavelength, and a value for a range is a mean over photon energy.", "The lowest plasmon is taken as the first energy at which ε₁ rises through zero with an ε₂ under 2, or under 5 if that zero is sharp. The strongest peak of energy loss can lie far higher. Over 8 eV ε₁ often grazes zero, so the plasmon can be many eV wide, and another zero could have counted. Its energy hasn't been tested against measurement."], "values": {"unscreened_plasma_energy_of_free_electrons_eV": 2.59, "least_unscreened_plasma_energy_over_polarisations_eV": 1.94, "polarisation_of_plasmon_and_onset": "along a", "lowest_plasmon_eV": 21.48, "interband_onset_eV": null, "reflectance_percent": {"450 nm": 46, "550 nm": 50, "633 nm": 53, "650 nm": 54}, "permittivity_at_633_nm": {"ε1": -0.69, "ε2": 19}, "interband_ε2": {"0.5 eV": 33, "0.75 eV": 47, "1 eV": 39, "1.25 eV": 31, "1.5 eV": 27, "2 eV": 18, "3 eV": 11, "5 eV": 6.4}, "plasmonic_quality_−ε1/ε2_at_633_nm": 0.04, "colour_CIELAB": {"L*": 76, "a*": 1, "b*": 5, "C*": 5}, "sunlight_absorbed_by_an_opaque_piece_percent": 45, "daylight_through_a_10_nm_film_percent": 28, "width_of_hyperbolic_range_eV": 0.03, "absorption_of_a_small_sphere_in_water_um2_per_um3": {"400 to 700 nm": 18, "700 to 1350 nm": 4.9}, "mean_interband_ε2_from_800_to_2500_nm": 37}, "structure": {"cell": {"a": 5.556, "b": 11.45, "c": 15.182}, "sites": [["Na", "4c", 0, 0.3158, 0.25], ["Na", "8f", 0, 0.4414, 0.0855], ["Pt", "4a", 0, 0, 0], ["Pt", "8f", 0, 0.1268, 0.6567], ["Pt", "8g", 0.2461, 0.5896, 0.25], ["Pt", "16h", 0.2479, 0.184, 0.0787], ["B", "4c", 0, 0.73, 0.25], ["B", "8f", 0, 0.0562, 0.1469], ["B", "8f", 0, 0.189, 0.528]], "relaxed_in": "r²SCAN", "starting_structure": "a measured one from the Crystallography Open Database"}, "ground_state": {"method": "r²SCAN", "program": "dft", "energy_above_hull_meV_per_atom": 0, "magnetic_order": "none"}, "notes_on_the_results": {"notes": ["The free electrons' plasma energy is 2.59 eV (3.4 along a, 2.2 along b and 1.9 along c). The plasmon is given for light polarised along a, where the crystal conducts best. That polarisation's ε₁ first rises through zero at 0.58 eV, but with an ε₂ of 32 that is too damped to count as a plasmon. The lowest zero that is sharp, or has little loss, is the plasmon at 21.48 eV.", "Up to 8 eV, the mean ε₂ of the transitions between bands has a local peak of 47 at 0.8 eV. For light polarised along a, the ε₂ of the transitions between bands is already over 1 at 0.3 eV, the lowest energy that is looked at, so no onset is given. A clear window, in which it stays under 1 just above the plasmon, is looked for only where the plasmon lies under 5 eV.", "At 633 nm, by axis, ε is 2.3 + 19i along a, −2.5 + 17i along b and −1.8 + 20i along c. Depending on the polarisation, it reflects 50% along a, 54% along b and 56% along c, a contrast of 5 points by the unrounded values.", "The absorption of a small sphere of it in water has no strong, clear peak between 0.5 and 5 eV, but rises to 57 μm² per μm³ by 5 eV. The sphere's plasmon needs ε₁ near −3.5 and a small ε₂.", "From 1.45 eV to 4.45 eV, ε₁ is negative for one polarisation and positive for another, and that is the widest of several such stretches. But to count as hyperbolic it has to be larger in size than ε₂ in both, and no such range is 0.05 eV wide. Within that stretch it comes nearest at 3.59 eV, where ε is −0.66 + 7.9i along a, 1.7 + 9.7i along b and −1.6 + 9.5i along c."]}, "run_times": {"this_property": ["r²SCAN single point with independent-particle optics (34 atoms, 128 k-points, 64-point k-mesh for the optics, 444 bands, k·p interpolation between the k-points): 2.1 min on 16 vCPUs (AMD EPYC)."]}}